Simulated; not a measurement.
{"formula": "Ba2Zn4SnSi3", "space_group": "P4mm", "property": "electric field gradients and quadrupole couplings", "method": {"name": "r²SCAN", "program": "dft", "known_error": "In our tests on 74 crystals, 83 quadrupole couplings of various elements lay typically 10% from the measured ones, and within 25% four times in five, though small ones can be far off."}, "notes": ["The gradients are for atoms at rest. Vzz is the tensor's principal value of largest size. A coupling is the size of eQVzz/h, for the isotope's tabulated quadrupole moment Q (Stone, IAEA, INDC(NDS)-0833, 2021). A site's number counts its element's sites in the structure's order.", "Spin–orbit coupling is left out, which can move the gradients at and beside Sn. In our tests it moved some heavy elements' by next to nothing, and Bi's in Bi₂Se₃ by over half."], "values": {"sites": {"Ba1": {"Vzz_1e21_V_per_m2": 5.17, "asymmetry": 0.0, "isotope": "137Ba", "quadrupole_coupling_size_MHz": 29.5, "highest_NQR_line_MHz": 14.7}, "Ba2": {"Vzz_1e21_V_per_m2": 4.86, "asymmetry": 0.0, "isotope": "137Ba", "quadrupole_coupling_size_MHz": 27.7, "highest_NQR_line_MHz": 13.9}, "Zn1": {"Vzz_1e21_V_per_m2": -1.6, "asymmetry": 0.22, "Vzz_axis": "along c", "isotope": "67Zn", "quadrupole_coupling_size_MHz": 4.71, "highest_NQR_line_MHz": 1.4}, "Zn2": {"Vzz_1e21_V_per_m2": -2.34, "asymmetry": 0.6, "Vzz_axis": "along c", "isotope": "67Zn", "quadrupole_coupling_size_MHz": 6.91, "highest_NQR_line_MHz": 1.95}, "Sn": {"Vzz_1e21_V_per_m2": 11.6, "asymmetry": 0.0}, "Si1": {"Vzz_1e21_V_per_m2": 3.16, "asymmetry": 0.0}, "Si2": {"Vzz_1e21_V_per_m2": 1.59, "asymmetry": 0.0}, "Si3": {"Vzz_1e21_V_per_m2": 1.43, "asymmetry": 0.0}}}, "structure": {"cell": {"a": 4.566, "c": 10.443}, "sites": [["Ba", "1a", 0, 0, 0], ["Ba", "1b", 0.5, 0.5, 0.4826], ["Zn", "2c", 0.5, 0, 0.2381], ["Zn", "2c", 0.5, 0, 0.7591], ["Sn", "1a", 0, 0, 0.6155], ["Si", "1a", 0, 0, 0.3572], ["Si", "1b", 0.5, 0.5, 0.1138], ["Si", "1b", 0.5, 0.5, 0.8813]], "relaxed_in": "r²SCAN", "starting_structure": "a calculated one, made by putting other elements into a structure from the Materials Project or the Crystallography Open Database and relaxing it with the learned potential PET-OMat"}, "ground_state": {"method": "r²SCAN", "program": "dft", "energy_above_hull_meV_per_atom": 22, "magnetic_order": "none"}, "notes_on_the_results": {"notes": ["At Ba1, Ba2, Sn, Si1, Si2 and Si3, a coarser mesh of k-points may change the gradient by up to a quarter, or by 0.04 × 10²¹ V/m² where it is small."]}, "run_times": {"this_property": ["r²SCAN single point with electric field gradients, 2 runs (10 atoms): 13 s (864 k-points) and 23 s (1,800 k-points) on 16 vCPUs (AMD EPYC)."]}}